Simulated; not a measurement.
{"formula": "Rb2SrI3Br", "space_group": "Immm", "property": "refractive index and optical absorption", "method": {"name": "r²SCAN with spin–orbit coupling, by independent particles, with the shift that would give HSE06's gap without the coupling, and without excitons, local fields or phonons", "program": "dft", "known_error": "In our tests it missed 15 measured gaps of compounds of Tl, Pb or Bi by 0.4 eV on average, mostly too low, and eight refractive indices were 4% too high."}, "notes": ["Each transition is smeared by 0.1 eV, which limits how well an onset is placed.", "The onsets rest on HSE06's gap, which is too narrow in such halides, and leave out excitons, which lower a real edge and so take back part of that error. In our tests on five, that gap lay from 1.5 eV under the measured edge of absorption to 0.3 above it.", "The remaining notes are on the crystal's structure and ground state.", "The gap of a halide in r²SCAN+rVV10 is typically 25 to 35% too narrow, by our tests.", "With spin–orbit coupling a gap in r²SCAN+rVV10 is usually too narrow, so it needn't be nearer the real one than the gap without."], "values": {"refractive_index_at_long_wavelengths": 1.72, "electronic_permittivity": 2.95, "refractive_index_at_589_nm": 1.76, "refractive_index_at_589_nm_by_polarisation": {"along a": 1.74, "along b": 1.76, "along c": 1.77}, "birefringence_at_long_wavelengths": 0.028, "birefringence_at_589_nm": 0.032, "abbe_number": 25, "onset_of_direct_absorption_at_1_per_μm_eV": 4.46, "onset_above_band_gap_eV": 0.09, "onset_of_direct_absorption_at_10_per_μm_eV": 5.3, "direct_absorption_at_589_nm_per_μm": 0, "efficiency_of_an_ideal_solar_cell_0.5_μm_thick_by_direct_absorption_percent": 0.0}, "structure": {"cell": {"a": 5.835, "b": 6.262, "c": 18.646}, "sites": [["Rb", "4i", 0, 0, 0.3633], ["Sr", "2a", 0, 0, 0], ["I", "2d", 0.5, 0, 0.5], ["I", "4i", 0, 0, 0.1727], ["Br", "2b", 0, 0.5, 0.5]], "relaxed_in": "r²SCAN+rVV10", "starting_structure": "a calculated one from the Alexandria database"}, "ground_state": {"method": "r²SCAN+rVV10", "program": "dft", "energy_above_hull_meV_per_atom": 77, "magnetic_order": "none"}, "notes_on_the_results": {"notes": ["Every transition is moved up by 0.34 eV, which without the coupling would make the least direct gap 4.65 eV, as in HSE06. The coupling narrows r²SCAN's least direct gap by 0.28 eV, to 4.03 eV, which the shift makes 4.38 eV. It narrows r²SCAN's band gap by 0.21 eV, and the same change turns the 4.58 eV in HSE06 into 4.37 eV.", "The polarisations' onsets lie close together: their spread, from where one reaches 1 per μm to where all do, is 0.06 eV.", "Up to 11 eV, the mean ε₂, smoothed by 0.1 eV, has a peak of 4.7 at 7.8 eV.", "Without the coupling, by the same functional and shift, absorption would reach 1 per μm at 4.71 eV, which is 0.13 eV above its band gap of 4.58 eV; the spread between polarisations would be 0.12 eV; the index at 589 nm would be 1.75; the Abbe number would be 25.3; a film's efficiency would be 0.0%."]}, "run_times": {"this_property": ["r²SCAN single point, 2 runs (7 atoms): 9 s (32 k-points) and 20 s (144 k-points) on 4 vCPUs (Intel Xeon).", "r²SCAN single point with band energies, 2 runs (7 atoms, 32 k-points): 17 s (bands at 19 k-points) and 29 s (bands at 61 k-points) on 4 vCPUs (Intel Xeon).", "HSE06 single point with band energies (7 atoms, 15 k-points, bands at 6 k-points): 16 s on 16 vCPUs (Intel Xeon).", "r²SCAN+SOC single point with band energies (7 atoms, 32 k-points, with a search for the band edges over many further k-points): 13 s on 16 vCPUs (Intel Xeon).", "r²SCAN+SOC single point with independent-particle optics (7 atoms, 72 k-points, 1,944-point k-mesh for the optics, 208 bands): 9.2 min on 16 vCPUs (Intel Xeon).", "r²SCAN single point with independent-particle optics (7 atoms, 72 k-points, 1,944-point k-mesh for the optics, 104 bands): 69 s on 16 vCPUs (Intel Xeon).", "r²SCAN single point with independent-particle optics (7 atoms, 64 k-points, 104 bands, k·p interpolation between the k-points): 74 s on 4 vCPUs (Intel Xeon).", "Together these used 3.0 vCPU-hours."]}}